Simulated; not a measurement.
{"material": "amorphous Y₀.₆Ga₀.₄O₁.₅ on Ge", "family": "amorphous insulators on silicon, germanium and other cubic channels", "design": {"channel": "Ge", "host": "Y", "guest": "Ga", "share": 0.4, "nitrogen": 0}, "what": "one periodic stack of amorphous Y₀.₆Ga₀.₄O₁.₅ and Ge(001), with two interfaces", "formula": "Ga21Y31Ge88O94", "method": "A stack is periodic, with two abrupt interfaces on Ge(001), and has no native oxide, interlayer, hydrogen or fixed charge. The insulator has just enough extra anions to take the electrons of the faces' cut bonds. The insulator was melted and quenched between the faces by the learned potential PET-MAD, with every mass set to 25 u, under restraints that keep the channel whole, its back bonds free of anions, the anions apart and the film unpolarised. Then r²SCAN relaxed it for up to about eight steps at one k-point, with the channel's inner planes held, and lined up the two sides by the potentials at their atoms. The insulator's edges are medians over 6 cells of the glass alone, which PET-MAD quenched and r²SCAN relaxed. They are from PBE0 with 1/ε∞ of exact exchange, in one snapshot of PET-MAD's zero-point and 300 K vibrations. The channel's edges are HSE06's at r²SCAN's lattice, with the valence edge raised as spin–orbit coupling raises r²SCAN's. The code is our DFT code, but for the channel's lattice and spin–orbit shift and the glass's ε∞, which are VASP's.", "check_against_measurements": {"summary": "This method failed its check, against internal photoemission from one group on 12 channels and photoemission from seven groups on silicon. Between channels, a change in the insulator's conduction edge over the channel's valence edge was 0.68 eV off (root mean square), where 0.5 was allowed and predicting no change gives 0.70. A change of insulator was 0.69 eV off for electrons, against 0.64, and 0.87 for holes, against 0.92. Without silica, both were about twice as far off as predicting no change. Against internal photoemission, the conduction edges of insulators other than silica lay 0.5 eV too low on silicon, on average, and 0.5 eV too high on germanium. Barriers for holes were 0.7 eV too high on average, and Al₂O₃'s and HfO₂'s on silicon 0.9 to 2.3 eV too high. Nine of the alloy channels weren't compared, SiGe among them. The channel's gap, which the barrier for electrons subtracts, is unchecked, as are the density, the permittivity and the bonds.", "properties": {}}, "caveats": ["The potential feels no long-range field, and it sets where the ions near the interface end up, and so the interface's dipole. Melting eight pairs again in r²SCAN moved their mean barriers by up to 0.7 eV, and the standard errors leave that out.", "A stack has a gap if r²SCAN gives it over 0.3 eV at its one k-point. The others are averaged in, and the mean is unsound if they are the majority.", "By our own rule, a cell is partly crystallised if its cations' strongest Bragg peak is over half a perfect crystal's. Glassy ones have 0.15 to 0.4 of it, and some lie between.", "The hybrid's gaps of these glasses can miss those of real films by about 2 eV either way. Silica's is 9.9 eV against a measured 8.9 (Afanas'ev and Stesmans, 2000)."], "this_stack": {"electron_barrier_ev": 1.788, "hole_barrier_ev": 3.076, "r2scan_gap_at_one_k_point_ev": 0.65}, "mean_of_all_stacks": {"electron_barrier_ev": 1.95, "hole_barrier_ev": 2.913, "percent_with_a_gap": 100.0}, "partly_crystallised": false, "strongest_bragg_peak_of_the_cations": 0.229, "mean_atom_of_the_channel_faces": {"bonds_to_insulator_anions": 2.062, "bonds_to_insulator_cations": 0.0, "bonds_along_the_face": 0.0, "share_with_under_four_bonds": 0.0}, "largest_force_left_ev_angstrom": 0.236, "quench_ps": 13.8, "structure_from_learned_potential": {"lattice_angstrom": [[11.361, 0.0, 0.0], [0.0, 11.361, 0.0], [0.0, 0.0, 32.175]], "sites_fractional": [["Ge", 0.983, 0.9932, 0.4401], ["Ge", 0.2626, 0.2678, 0.4424], ["Ge", 0.9742, 0.4768, 0.4623], ["Ge", 0.2785, 0.7581, 0.4428], ["Ge", 0.4852, 0.9702, 0.4444], ["Ge", 0.7614, 0.2732, 0.446], ["Ge", 0.4681, 0.4958, 0.4386], ["Ge", 0.7733, 0.7653, 0.4381], ["Ge", 0.1102, 0.3804, 0.4013], ["Ge", 0.3782, 0.1226, 0.4007], ["Ge", 0.1349, 0.8781, 0.4015], ["Ge", 0.366, 0.6255, 0.3909], ["Ge", 0.6254, 0.3836, 0.4009], ["Ge", 0.8651, 0.1304, 0.3982], ["Ge", 0.6262, 0.8732, 0.3966], ["Ge", 0.8911, 0.6144, 0.4028], ["Ge", 0.9992, 0.2499, 0.3546], ["Ge", 0.2519, 0.0036, 0.3546], ["Ge", 0.0065, 0.7496, 0.3566], ["Ge", 0.2398, 0.4923, 0.3526], ["Ge", 0.5038, 0.2501, 0.3558], ["Ge", 0.7478, 0.0012, 0.3534], ["Ge", 0.5013, 0.7496, 0.3523], ["Ge", 0.7538, 0.5042, 0.3557], ["Ge", 0.125, 0.125, 0.309], ["Ge", 0.375, 0.375, 0.309], ["Ge", 0.125, 0.625, 0.309], ["Ge", 0.375, 0.875, 0.309], ["Ge", 0.625, 0.125, 0.309], ["Ge", 0.875, 0.375, 0.309], ["Ge", 0.625, 0.625, 0.309], ["Ge", 0.875, 0.875, 0.309], ["Ge", 0.0, 0.0, 0.2648], ["Ge", 0.25, 0.25, 0.2648], ["Ge", 0.0, 0.5, 0.2648], ["Ge", 0.25, 0.75, 0.2648], ["Ge", 0.5, 0.0, 0.2648], ["Ge", 0.75, 0.25, 0.2648], ["Ge", 0.5, 0.5, 0.2648], ["Ge", 0.75, 0.75, 0.2648], ["Ge", 0.125, 0.375, 0.2207], ["Ge", 0.375, 0.125, 0.2207], ["Ge", 0.125, 0.875, 0.2207], ["Ge", 0.375, 0.625, 0.2207], ["Ge", 0.625, 0.375, 0.2207], ["Ge", 0.875, 0.125, 0.2207], ["Ge", 0.625, 0.875, 0.2207], ["Ge", 0.875, 0.625, 0.2207], ["Ge", 0.0, 0.25, 0.1765], ["Ge", 0.25, 0.0, 0.1765], ["Ge", 0.0, 0.75, 0.1765], ["Ge", 0.25, 0.5, 0.1765], ["Ge", 0.5, 0.25, 0.1765], ["Ge", 0.75, 0.0, 0.1765], ["Ge", 0.5, 0.75, 0.1765], ["Ge", 0.75, 0.5, 0.1765], ["Ge", 0.125, 0.125, 0.1324], ["Ge", 0.375, 0.375, 0.1324], ["Ge", 0.125, 0.625, 0.1324], ["Ge", 0.375, 0.875, 0.1324], ["Ge", 0.625, 0.125, 0.1324], ["Ge", 0.875, 0.375, 0.1324], ["Ge", 0.625, 0.625, 0.1324], ["Ge", 0.875, 0.875, 0.1324], ["Ge", 0.0046, 0.9961, 0.0882], ["Ge", 0.2514, 0.2484, 0.0841], ["Ge", 0.0029, 0.4992, 0.0862], ["Ge", 0.2564, 0.7459, 0.0901], ["Ge", 0.5017, 0.0026, 0.0872], ["Ge", 0.7577, 0.2391, 0.0895], ["Ge", 0.4999, 0.4991, 0.089], ["Ge", 0.7519, 0.7512, 0.0859], ["Ge", 0.1214, 0.3704, 0.0384], ["Ge", 0.3864, 0.1271, 0.039], ["Ge", 0.1394, 0.8757, 0.0476], ["Ge", 0.3769, 0.6227, 0.0448], ["Ge", 0.6268, 0.367, 0.0512], ["Ge", 0.8774, 0.1088, 0.0424], ["Ge", 0.6275, 0.8798, 0.042], ["Ge", 0.8865, 0.6343, 0.0416], ["Ge", 0.9542, 0.2694, 0.9984], ["Ge", 0.2692, 0.983, 0.0002], ["Ge", 0.0474, 0.7376, 0.9993], ["Ge", 0.2446, 0.5125, 0.9992], ["Ge", 0.5507, 0.2261, 0.9996], ["Ge", 0.7478, 0.9964, 0.9901], ["Ge", 0.4798, 0.773, 0.0019], ["Ge", 0.7542, 0.4891, 0.0103], ["O", 0.9283, 0.7908, 0.5589], ["Ga", 0.1898, 0.0274, 0.6756], ["O", 0.5312, 0.0189, 0.493], ["Ga", 0.3876, 0.1387, 0.8937], ["O", 0.3208, 0.2887, 0.9006], ["O", 0.972, 0.0915, 0.7999], ["Y", 0.4503, 0.676, 0.8556], ["Ga", 0.6582, 0.9685, 0.5882], ["O", 0.21, 0.8934, 0.8152], ["O", 0.7531, 0.083, 0.5592], ["O", 0.0985, 0.4782, 0.9019], ["O", 0.4392, 0.8917, 0.7802], ["O", 0.0333, 0.7957, 0.7683], ["O", 0.4401, 0.736, 0.5779], ["O", 0.6859, 0.8391, 0.557], ["O", 0.3928, 0.3438, 0.6607], ["O", 0.4623, 0.5811, 0.4845], ["O", 0.7584, 0.9963, 0.6344], ["O", 0.5519, 0.7746, 0.9512], ["Y", 0.5405, 0.7305, 0.5189], ["O", 0.5298, 0.5295, 0.7223], ["O", 0.6819, 0.1412, 0.9881], ["O", 0.306, 0.651, 0.8058], ["O", 0.5109, 0.0289, 0.5889], ["Y", 0.4766, 0.4276, 0.9158], ["O", 0.5492, 0.5847, 0.8064], ["O", 0.6592, 0.5507, 0.9728], ["O", 0.1689, 0.1806, 0.664], ["O", 0.3676, 0.5019, 0.8658], ["O", 0.2534, 0.1999, 0.492], ["Y", 0.7004, 0.8416, 0.6835], ["O", 0.6755, 0.246, 0.4915], ["Y", 0.7227, 0.4867, 0.8411], ["Ga", 0.5184, 0.4345, 0.6782], ["O", 0.8732, 0.3221, 0.8024], ["O", 0.0654, 0.9237, 0.6794], ["Y", 0.9046, 0.4446, 0.7466], ["O", 0.314, 0.6107, 0.6433], ["O", 0.8913, 0.3394, 0.4662], ["O", 0.0557, 0.5534, 0.7478], ["O", 0.6729, 0.7645, 0.747], ["O", 0.1262, 0.6072, 0.9827], ["O", 0.9828, 0.025, 0.5841], ["Ga", 0.8356, 0.1651, 0.8149], ["O", 0.3421, 0.4827, 0.9599], ["O", 0.7977, 0.7289, 0.9116], ["Y", 0.1812, 0.8748, 0.8996], ["Y", 0.7502, 0.2507, 0.9225], ["Ga", 0.1234, 0.8609, 0.7293], ["O", 0.2549, 0.0634, 0.8731], ["Ga", 0.4644, 0.669, 0.6304], ["O", 0.4359, 0.1361, 0.7052], ["Y", 0.9805, 0.6409, 0.9066], ["O", 0.0303, 0.9843, 0.8839], ["O", 0.9373, 0.545, 0.8418], ["Y", 0.4151, 0.1378, 0.53], ["O", 0.2335, 0.9953, 0.7318], ["Ga", 0.4869, 0.8977, 0.9129], ["O", 0.28, 0.0122, 0.5433], ["Ga", 0.5396, 0.4622, 0.5741], ["Y", 0.8562, 0.9311, 0.5263], ["O", 0.9994, 0.0417, 0.4925], ["O", 0.8279, 0.4128, 0.897], ["Y", 0.9952, 0.8458, 0.6195], ["O", 0.1141, 0.2793, 0.5725], ["O", 0.7593, 0.5308, 0.7749], ["Y", 0.4787, 0.1767, 0.6359], ["Y", 0.3964, 0.4517, 0.7924], ["O", 0.477, 0.114, 0.8444], ["Y", 0.2724, 0.5188, 0.5111], ["O", 0.2612, 0.2101, 0.7807], ["O", 0.0647, 0.6557, 0.6505], ["O", 0.4666, 0.0467, 0.9313], ["O", 0.3583, 0.3906, 0.4592], ["O", 0.6267, 0.3019, 0.6756], ["Ga", 0.5972, 0.2159, 0.8313], ["O", 0.5313, 0.2943, 0.7826], ["Y", 0.7715, 0.3704, 0.6325], ["Ga", 0.6312, 0.6095, 0.7566], ["O", 0.3286, 0.9844, 0.6505], ["O", 0.5628, 0.2886, 0.95], ["O", 0.2612, 0.7632, 0.7262], ["Y", 0.0966, 0.1382, 0.9096], ["Y", 0.6429, 0.9124, 0.7925], ["O", 0.9041, 0.5403, 0.5081], ["Ga", 0.04, 0.2811, 0.6731], ["O", 0.0392, 0.2931, 0.7301], ["O", 0.3599, 0.8615, 0.9834], ["Y", 0.1014, 0.6152, 0.809], ["O", 0.8723, 0.8833, 0.4567], ["Ga", 0.3015, 0.7953, 0.7824], ["O", 0.6148, 0.3124, 0.5826], ["Ga", 0.6638, 0.6623, 0.9323], ["Y", 0.9996, 0.4212, 0.5553], ["Y", 0.3422, 0.8993, 0.5906], ["O", 0.8378, 0.3737, 0.9852], ["O", 0.7194, 0.732, 0.4878], ["O", 0.6935, 0.1105, 0.7888], ["O", 0.7469, 0.1662, 0.8629], ["Y", 0.3207, 0.0485, 0.8076], ["O", 0.1764, 0.8056, 0.5977], ["Y", 0.2817, 0.2628, 0.7157], ["Ga", 0.1849, 0.6494, 0.6093], ["O", 0.6137, 0.983, 0.7217], ["Ga", 0.8674, 0.1164, 0.6078], ["O", 0.5561, 0.5269, 0.6304], ["O", 0.0375, 0.7907, 0.9484], ["O", 0.8034, 0.893, 0.8348], ["O", 0.4064, 0.8383, 0.4637], ["Ga", 0.9714, 0.4048, 0.871], ["O", 0.8738, 0.5227, 0.5991], ["O", 0.0728, 0.7429, 0.8632], ["O", 0.5944, 0.8556, 0.8706], ["O", 0.8548, 0.2813, 0.5742], ["O", 0.3873, 0.4467, 0.5607], ["O", 0.1308, 0.4117, 0.6603], ["O", 0.9477, 0.2069, 0.9483], ["Ga", 0.9119, 0.5988, 0.6499], ["O", 0.3602, 0.2121, 0.5886], ["O", 0.8527, 0.4783, 0.6817], ["O", 0.3015, 0.4412, 0.7356], ["O", 0.6269, 0.5751, 0.5496], ["O", 0.5218, 0.7943, 0.6625], ["Y", 0.9963, 0.9108, 0.8226], ["O", 0.8977, 0.224, 0.6516], ["O", 0.1008, 0.4357, 0.4933], ["O", 0.6008, 0.3478, 0.8659], ["Ga", 0.7533, 0.8778, 0.8888], ["Ga", 0.7221, 0.2412, 0.5448], ["O", 0.5921, 0.5809, 0.8908], ["O", 0.1611, 0.5298, 0.5725], ["Y", 0.1224, 0.1168, 0.5394], ["Y", 0.0829, 0.2578, 0.7957], ["O", 0.3627, 0.8134, 0.8919], ["Y", 0.259, 0.3672, 0.6073], ["O", 0.1919, 0.0205, 0.9557], ["O", 0.7579, 0.9776, 0.9353], ["Y", 0.8028, 0.6494, 0.5493], ["Y", 0.4235, 0.9272, 0.7082], ["O", 0.0517, 0.2686, 0.8636], ["O", 0.8401, 0.7438, 0.6508], ["Y", 0.6043, 0.1839, 0.7329], ["Ga", 0.2291, 0.4123, 0.875], ["O", 0.2229, 0.6871, 0.4859], ["Y", 0.1946, 0.5643, 0.7013], ["O", 0.1851, 0.4286, 0.8192]]}, "structure_after_r2scan": {"lattice_angstrom": [[11.361, 0.0, 0.0], [0.0, 11.361, 0.0], [0.0, 0.0, 32.175]], "sites_fractional": [["Ge", 0.9751, 0.994, 0.4386], ["Ge", 0.2589, 0.2735, 0.4394], ["Ge", 0.9661, 0.4846, 0.4616], ["Ge", 0.2762, 0.7628, 0.4422], ["Ge", 0.482, 0.9766, 0.4421], ["Ge", 0.7586, 0.2787, 0.4446], ["Ge", 0.465, 0.4992, 0.4377], ["Ge", 0.7657, 0.7707, 0.4373], ["Ge", 0.1058, 0.3874, 0.4011], ["Ge", 0.3743, 0.1263, 0.3992], ["Ge", 0.1308, 0.8806, 0.4018], ["Ge", 0.3626, 0.6281, 0.3906], ["Ge", 0.6226, 0.387, 0.4002], ["Ge", 0.8624, 0.133, 0.3973], ["Ge", 0.6226, 0.8775, 0.3955], ["Ge", 0.8851, 0.6203, 0.4035], ["Ge", 0.0007, 0.2517, 0.3539], ["Ge", 0.25, 0.0031, 0.3538], ["Ge", 0.0055, 0.7494, 0.3563], ["Ge", 0.2396, 0.4915, 0.3518], ["Ge", 0.5034, 0.2509, 0.3549], ["Ge", 0.7481, 0.0016, 0.3523], ["Ge", 0.5, 0.7497, 0.3517], ["Ge", 0.7536, 0.5053, 0.355], ["Ge", 0.125, 0.125, 0.309], ["Ge", 0.375, 0.375, 0.309], ["Ge", 0.125, 0.625, 0.309], ["Ge", 0.375, 0.875, 0.309], ["Ge", 0.625, 0.125, 0.309], ["Ge", 0.875, 0.375, 0.309], ["Ge", 0.625, 0.625, 0.309], ["Ge", 0.875, 0.875, 0.309], ["Ge", 0.0, 0.0, 0.2648], ["Ge", 0.25, 0.25, 0.2648], ["Ge", 0.0, 0.5, 0.2648], ["Ge", 0.25, 0.75, 0.2648], ["Ge", 0.5, 0.0, 0.2648], ["Ge", 0.75, 0.25, 0.2648], ["Ge", 0.5, 0.5, 0.2648], ["Ge", 0.75, 0.75, 0.2648], ["Ge", 0.125, 0.375, 0.2207], ["Ge", 0.375, 0.125, 0.2207], ["Ge", 0.125, 0.875, 0.2207], ["Ge", 0.375, 0.625, 0.2207], ["Ge", 0.625, 0.375, 0.2207], ["Ge", 0.875, 0.125, 0.2207], ["Ge", 0.625, 0.875, 0.2207], ["Ge", 0.875, 0.625, 0.2207], ["Ge", 0.0, 0.25, 0.1765], ["Ge", 0.25, 0.0, 0.1765], ["Ge", 0.0, 0.75, 0.1765], ["Ge", 0.25, 0.5, 0.1765], ["Ge", 0.5, 0.25, 0.1765], ["Ge", 0.75, 0.0, 0.1765], ["Ge", 0.5, 0.75, 0.1765], ["Ge", 0.75, 0.5, 0.1765], ["Ge", 0.125, 0.125, 0.1324], ["Ge", 0.375, 0.375, 0.1324], ["Ge", 0.125, 0.625, 0.1324], ["Ge", 0.375, 0.875, 0.1324], ["Ge", 0.625, 0.125, 0.1324], ["Ge", 0.875, 0.375, 0.1324], ["Ge", 0.625, 0.625, 0.1324], ["Ge", 0.875, 0.875, 0.1324], ["Ge", 0.0026, 0.996, 0.0874], ["Ge", 0.2522, 0.2476, 0.0848], ["Ge", 0.0041, 0.4982, 0.0881], ["Ge", 0.2529, 0.7483, 0.0889], ["Ge", 0.4984, 0.0047, 0.0861], ["Ge", 0.7552, 0.2387, 0.0891], ["Ge", 0.4992, 0.4999, 0.0894], ["Ge", 0.751, 0.7525, 0.0867], ["Ge", 0.123, 0.3719, 0.0409], ["Ge", 0.3802, 0.1282, 0.0355], ["Ge", 0.1312, 0.8721, 0.044], ["Ge", 0.375, 0.622, 0.0446], ["Ge", 0.6251, 0.3682, 0.0504], ["Ge", 0.8727, 0.1081, 0.0412], ["Ge", 0.6225, 0.8777, 0.0418], ["Ge", 0.8879, 0.6323, 0.0444], ["Ge", 0.959, 0.2719, 0.0021], ["Ge", 0.2558, 0.9846, 0.9961], ["Ge", 0.0403, 0.7229, 0.9978], ["Ge", 0.2458, 0.5077, 0.0006], ["Ge", 0.548, 0.2345, 0.9968], ["Ge", 0.7346, 0.9968, 0.9899], ["Ge", 0.4705, 0.7751, 0.002], ["Ge", 0.7575, 0.4925, 0.0129], ["O", 0.923, 0.8017, 0.556], ["Ga", 0.1833, 0.0407, 0.674], ["O", 0.5252, 0.0289, 0.4905], ["Ga", 0.3533, 0.1208, 0.8857], ["O", 0.2981, 0.2743, 0.8925], ["O", 0.9497, 0.0935, 0.8002], ["Y", 0.4224, 0.6691, 0.8576], ["Ga", 0.6497, 0.9788, 0.5865], ["O", 0.1719, 0.8693, 0.8007], ["O", 0.7444, 0.0971, 0.5586], ["O", 0.0748, 0.4975, 0.8815], ["O", 0.4183, 0.8838, 0.774], ["O", 0.9674, 0.8427, 0.753], ["O", 0.4367, 0.7476, 0.5783], ["O", 0.6814, 0.8527, 0.5538], ["O", 0.3901, 0.349, 0.6587], ["O", 0.4607, 0.5825, 0.4839], ["O", 0.74, 0.0155, 0.6344], ["O", 0.5295, 0.7627, 0.9496], ["Y", 0.5332, 0.7366, 0.5177], ["O", 0.4917, 0.5414, 0.7231], ["O", 0.6729, 0.1424, 0.9832], ["O", 0.2959, 0.6468, 0.8012], ["O", 0.5021, 0.0384, 0.5854], ["Y", 0.4432, 0.4045, 0.9098], ["O", 0.5348, 0.6, 0.8078], ["O", 0.6732, 0.5575, 0.9739], ["O", 0.1664, 0.1991, 0.6724], ["O", 0.3373, 0.4926, 0.8611], ["O", 0.2457, 0.2077, 0.4892], ["Y", 0.7043, 0.8495, 0.6863], ["O", 0.6741, 0.2624, 0.4912], ["Y", 0.6924, 0.4942, 0.8386], ["Ga", 0.5081, 0.4457, 0.6784], ["O", 0.8665, 0.3274, 0.8089], ["O", 0.0569, 0.9431, 0.6743], ["Y", 0.889, 0.4725, 0.7517], ["O", 0.3076, 0.6196, 0.643], ["O", 0.8933, 0.3422, 0.4613], ["O", 0.0464, 0.5781, 0.749], ["O", 0.6594, 0.7601, 0.747], ["O", 0.1379, 0.6084, 0.9814], ["O", 0.9714, 0.0366, 0.5821], ["Ga", 0.8207, 0.1693, 0.8223], ["O", 0.3293, 0.4577, 0.9597], ["O", 0.76, 0.7138, 0.9005], ["Y", 0.1406, 0.8598, 0.9012], ["Y", 0.7627, 0.2759, 0.9279], ["Ga", 0.0998, 0.8698, 0.7255], ["O", 0.2197, 0.0452, 0.8666], ["Ga", 0.4578, 0.6814, 0.6308], ["O", 0.4581, 0.1308, 0.6951], ["Y", 0.9385, 0.6302, 0.8997], ["O", 0.999, 0.9686, 0.8811], ["O", 0.9042, 0.5472, 0.826], ["Y", 0.4056, 0.1447, 0.5265], ["O", 0.2345, 0.9933, 0.7276], ["Ga", 0.4498, 0.8875, 0.9143], ["O", 0.2699, 0.0227, 0.5409], ["Ga", 0.5342, 0.4757, 0.5755], ["Y", 0.8513, 0.9467, 0.5261], ["O", 0.994, 0.0488, 0.49], ["O", 0.8202, 0.4396, 0.8942], ["Y", 0.9927, 0.8553, 0.6166], ["O", 0.1116, 0.2899, 0.5697], ["O", 0.7082, 0.4929, 0.7697], ["Y", 0.4888, 0.197, 0.6288], ["Y", 0.3718, 0.4652, 0.787], ["O", 0.4422, 0.1067, 0.8353], ["Y", 0.2691, 0.5237, 0.5103], ["O", 0.2336, 0.1904, 0.7752], ["O", 0.0574, 0.6695, 0.6479], ["O", 0.4377, 0.0437, 0.9249], ["O", 0.3553, 0.3941, 0.4577], ["O", 0.6244, 0.3207, 0.6761], ["Ga", 0.5411, 0.2235, 0.818], ["O", 0.4814, 0.2836, 0.7666], ["Y", 0.7712, 0.3865, 0.6343], ["Ga", 0.6061, 0.6099, 0.7554], ["O", 0.3155, 0.9889, 0.6475], ["O", 0.5661, 0.3063, 0.9486], ["O", 0.2255, 0.7583, 0.7202], ["Y", 0.0608, 0.1287, 0.9026], ["Y", 0.6158, 0.9079, 0.792], ["O", 0.8916, 0.54, 0.5078], ["Ga", 0.0303, 0.2941, 0.6757], ["O", 0.9879, 0.3144, 0.7299], ["O", 0.3585, 0.8696, 0.9803], ["Y", 0.0965, 0.6035, 0.8132], ["O", 0.8626, 0.8886, 0.457], ["Ga", 0.2854, 0.7829, 0.7728], ["O", 0.6118, 0.3259, 0.5837], ["Ga", 0.6388, 0.65, 0.9308], ["Y", 0.9958, 0.4346, 0.5561], ["Y", 0.3343, 0.9101, 0.5877], ["O", 0.8451, 0.3795, 0.9874], ["O", 0.7077, 0.7292, 0.4855], ["O", 0.6728, 0.1402, 0.7956], ["O", 0.8113, 0.1739, 0.8778], ["Y", 0.2838, 0.0275, 0.8014], ["O", 0.1711, 0.8133, 0.5941], ["Y", 0.313, 0.254, 0.7181], ["Ga", 0.1817, 0.6594, 0.6081], ["O", 0.6189, 0.987, 0.7274], ["Ga", 0.8581, 0.1289, 0.6074], ["O", 0.5495, 0.5399, 0.6319], ["O", 0.0071, 0.763, 0.9463], ["O", 0.7696, 0.9007, 0.8341], ["O", 0.4061, 0.8432, 0.4612], ["Ga", 0.9415, 0.4012, 0.8568], ["O", 0.8663, 0.537, 0.5988], ["O", 0.0362, 0.741, 0.8587], ["O", 0.5588, 0.8498, 0.8705], ["O", 0.8506, 0.2948, 0.5744], ["O", 0.3824, 0.4602, 0.5619], ["O", 0.1027, 0.4249, 0.6541], ["O", 0.9565, 0.219, 0.9508], ["Ga", 0.9043, 0.6142, 0.6492], ["O", 0.3568, 0.2251, 0.5852], ["O", 0.8414, 0.5029, 0.6837], ["O", 0.2774, 0.4343, 0.731], ["O", 0.6209, 0.5876, 0.5508], ["O", 0.5222, 0.8046, 0.6631], ["Y", 0.9629, 0.9031, 0.8171], ["O", 0.8906, 0.2339, 0.6513], ["O", 0.0941, 0.4499, 0.4922], ["O", 0.575, 0.3433, 0.853], ["Ga", 0.7185, 0.8709, 0.8875], ["Ga", 0.7189, 0.2565, 0.5445], ["O", 0.558, 0.5631, 0.8927], ["O", 0.1585, 0.539, 0.5716], ["Y", 0.1147, 0.1286, 0.5363], ["Y", 0.0628, 0.2518, 0.7884], ["O", 0.3258, 0.8041, 0.8917], ["Y", 0.2514, 0.3754, 0.6072], ["O", 0.1702, 0.0108, 0.9517], ["O", 0.7396, 0.9476, 0.9384], ["Y", 0.797, 0.6605, 0.5473], ["Y", 0.421, 0.937, 0.7032], ["O", 0.0582, 0.2802, 0.8602], ["O", 0.8346, 0.761, 0.648], ["Y", 0.6159, 0.1851, 0.7282], ["Ga", 0.1975, 0.3908, 0.8657], ["O", 0.2283, 0.6958, 0.4873], ["Y", 0.1739, 0.5667, 0.6992], ["O", 0.1752, 0.4192, 0.8083]]}, "definitions": "The barrier for holes is the channel's valence edge less the insulator's, and that for electrons is the insulator's conduction edge less the channel's. By our own rule, the glass's valence edge passes over one filled level for every 20 anions, which in oxides usually puts it 0.2 to 0.7 eV under the highest, and with nitrogen can put it further. Its conduction edge passes over up to as many empty levels that are spread over fewer than ten atoms.", "run_times": ["r²SCAN and HSE06 on the channel's crystal in our DFT code (8 atoms): 44 s on 16 vCPUs (Intel Xeon).", "melt, quench and vibrations of the glass with PET-MAD, 6 runs (105 atoms): 2,072 to 2,583 s each on 4 vCPUs (AMD EPYC).", "r²SCAN relaxation of the glass in our DFT code, 6 runs (105 atoms): 153 to 570 s each on 16 vCPUs (AMD EPYC, Intel Xeon).", "levels of the glass in our DFT code, once with HSE06 and twice with dielectric-dependent PBE0, 6 runs (105 atoms): 259 to 563 s each on 16 vCPUs (AMD EPYC, Intel Xeon).", "melt and quench of the insulator on the channel with PET-MAD, 10 runs (234 atoms): 1,064 to 2,291 s each on 16 vCPUs (AMD EPYC).", "r²SCAN relaxation of the stack in our DFT code, 10 runs (234 atoms): 254 to 407 s each on 16 vCPUs (AMD EPYC, Intel Xeon)."]}